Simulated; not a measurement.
{"formula": "RuGa2", "space_group": "Fddd", "property": "point defect", "of": {"defect": "Sn on Ga's site"}, "method": {"name": "HSE06 supercell at one k-point, with the atoms held where r²SCAN left them after a search in PBEsol, and corrected for its size", "program": "VASP 6.6.1, with our DFT code for the band gap and the permittivities, and pydefect 0.10.1 for the correction", "known_error": "Twenty donors' levels were 0.13 eV from measured ones on average, but the eight deeper than 0.1 eV were 0.3 off and the worst 1.2."}, "notes": ["Charges from +1 to −1 were calculated, in a supercell of 48 atoms whose images lie 9.5 Å apart. There, at one mean-value k-point, away from Γ, VASP relaxed eight defect structures with PBEsol, and then, with r²SCAN, the best at each charge that the defect held. A relaxation stops, often at its first step in the second functional, once it is predicted to gain under 4 meV more in the first or 8 meV in the second, and that gain is counted. One that runs out of steps may have up to 50 meV left. The size correction (after Kumagai and Oba) uses a static permittivity of 39 to 95 by axis.", "Only the nearest neighbours are listed, so longer bonds may be left out.", "A shallow level's depth isn't the hybrid's own, since the model takes its mass and permittivity from the study in r²SCAN.", "The remaining notes are on the crystal's structure and ground state.", "In an intermetallic compound, boride, carbide or silicide of a transition metal, the gap in r²SCAN can be too wide as well as too narrow."], "caution": "Some of these results are doubtful; see the notes after them.", "structure": {"origin_choice": 2, "cell": {"a": 4.726, "b": 8.186, "c": 8.682}, "sites": [["Ru", "8a", 0.125, 0.125, 0.125], ["Ga", "16f", 0.125, 0.4556, 0.125]], "relaxed_in": "r²SCAN", "starting_structure": "a calculated one from the Materials Project"}, "values": {"host_band_gap_eV": 0.58, "stable_charges": [1, 0], "transition_levels": [{"charges": "+1/0", "above_valence_band_eV": 0.58, "below_conduction_band_eV": 0.0, "kind": "shallow donor"}]}, "ground_state": {"method": "r²SCAN", "program": "our DFT code", "energy_above_hull_meV_per_atom": 0, "magnetic_order": "none"}, "notes_on_the_results": {"notes": ["VASP then ran HSE06 on two of the defect's structures and on the perfect cell, with the atoms held. Those are the states that were stable in r²SCAN or might become so, and the hybrid hasn't tested any other charge. The valence-band top is the perfect cell's highest level, moved by r²SCAN's step from its k-point to the true top, and the gap of 0.6 eV is HSE06's by our DFT code.", "As the Fermi level rises through the gap, the defect's charge goes from +1 to 0. (+1/0) is shallow: no deeper state of its electron was found, and a hydrogen-like model with a calculated band mass of 2.3 free-electron masses binds it by under 0.01 eV. No negative state was found to be stable in the gap.", "Counting from the valence-band top, the study from r²SCAN's energies, in the same gap, has (+1/0) shallow, under 0.01 eV from the conduction-band bottom by a hydrogen-like model.", "At a charge of +1, it has 5 Ru at 2.61 to 2.76 Å and 5 Ga at 2.68 to 2.86 Å, where Ga had 5 Ru at 2.56 to 2.74 Å and 5 Ga at 2.58 to 2.77 Å.", "This method can miss carriers that trap themselves on low-spin Co in its oxides, so it may miss one on Ru here, and a shallow level may in truth be deep. At a charge of −1 the extra electrons spread widely from each of the search's usual starting structures that settled in PBEsol, whose conduction band lies too low. So four distorted starting structures were relaxed again at a k-point where that band lies 0.18 eV higher. None gave a settled structure with those electrons localised in the gap. A DX centre isn't ruled out."]}, "run_times": {"this_property": ["Our DFT code, r²SCAN single point (6 atoms, 5×5×5 k-mesh): 5 s on 4 vCPUs (AMD EPYC).", "Our DFT code, HSE06 single point with band energies (6 atoms, 6×6×6 k-mesh, bands at 5 k-points): 66 s on 16 vCPUs (AMD EPYC).", "Our DFT code, r²SCAN single point with band energies (6 atoms, 6×6×6 k-mesh, bands at 4 k-points): 6 s on 4 vCPUs (AMD EPYC).", "Our DFT code, r²SCAN DFPT Γ-point phonons, permittivity and Born charges with their ground state (6 atoms, 256 k-points, 11×11×11 k-mesh for the density and further k-points of its own for the field's response): 62 s on 16 vCPUs (AMD EPYC).", "pydefect, finite-size charge corrections, 8 runs: 2 to 3 s each on 4 vCPUs (AMD EPYC), summing to 22 s.", "Its runs, timed or not, include those on the perfect crystal, and the semilocal search for the defect's structures."]}}